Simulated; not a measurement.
{"formula": "ThTc2Si2", "space_group": "I4/mmm", "property": "orbital make-up of the electronic states", "method": {"name": "r²SCAN, with Löwdin's projections of the states", "program": "our DFT code", "known_error": "In our tests on 61 crystals, our DFT code and VASP agreed within 0.05 eV on a centre and 1 point on a share nine times in ten, but another choice of orbitals often changes a share by 10 to 60% of itself, and typically moves a centre by 0.1 eV, or by 0.3 for an early metal's d and 0.7 for a metal's p."}, "notes": ["Our DFT code projects the states on free atoms' orbitals, made orthogonal by Löwdin's method, and our own script averages over energy, so counts and shares are approximate.", "A shell's centre is the mean energy of the middle 80% of its filled states, over all its element's atoms, and its marks are the means around their 10% and 90% points. Its count includes its share of the bonds, so a formally empty shell has one too.", "Energies are from the Fermi level, and states are counted down to −12 eV, or −17 for Th 6d and Si 3p. A shell may have gaps between its marks, so its centre is a mean and needn't be a level. Weight in a distant band can pull a mark far out, and the centre too.", "Densities of states are of both spins, and are converged to about 5%, except beside narrow peaks and in dips. Those at the Fermi level are averaged over about 0.1 eV, so beside a steep edge they take in its tail.", "The rest of the states lies in shells that aren't named, such as most elements' outer s, or in no orbital, as between the atoms. Most metals' empty p shells aren't projected on, so their neighbours' counts and shares take in part of that weight.", "The d shell of Th is wide enough to take in part of the neighbours' states, so its weight in the filled states and at the Fermi level can be too high.", "The f shell of Th is empty in the free atom, so its count is mixed in from other states, and its weight in the filled states and at the Fermi level depends much on the projection.", "These states are calculated without spin–orbit coupling, which would split Th 5f and Th 6d."], "structure": {"cell": {"a": 4.28, "c": 9.713}, "sites": [["Th", "2a", 0, 0, 0], ["Tc", "4d", 0, 0.5, 0.25], ["Si", "4e", 0, 0, 0.3662]], "relaxed_in": "r²SCAN", "starting_structure": "a calculated one from the Materials Project"}, "values": {"filled_shells": {"Th 6d": {"electrons_per_atom": 2.7, "centre_eV": -2.76, "lower_mark_eV": -7.2, "upper_mark_eV": -0.5}, "Th 5f": {"electrons_per_atom": 0.5, "centre_eV": -1.75, "lower_mark_eV": -4.7, "upper_mark_eV": -0.2}, "Tc 4d": {"electrons_per_atom": 6.3, "centre_eV": -2.04, "lower_mark_eV": -4.7, "upper_mark_eV": -0.4}, "Si 3p": {"electrons_per_atom": 2.7, "centre_eV": -3.28, "lower_mark_eV": -5.4, "upper_mark_eV": -1.1}}, "states_at_the_fermi_level_per_eV_per_atom": 0.89, "mean_states_per_eV_per_atom_in_ranges_from_the_fermi_level": {"−1.5 to 0 eV": 1.02, "−0.3 to 0 eV": 0.96, "0 to 0.3 eV": 0.67, "0 to 1.5 eV": 0.5}, "shares_at_the_fermi_level_percent": {"Tc 4d": 63, "Th 6d": 17, "Si 3p": 9, "Th 5f": 5, "the rest": 7}, "states_at_the_fermi_level_per_eV_per_atom_of_its_element": {"Th 6d": 0.76, "Th 5f": 0.21, "Tc 4d": 1.4, "Si 3p": 0.2}}, "ground_state": {"method": "r²SCAN", "program": "our DFT code", "energy_above_hull_meV_per_atom": 0, "magnetic_order": "none"}, "notes_on_the_results": {"notes": ["Within 1.5 eV of the Fermi level the density of states, per eV and atom and averaged over about 0.1 eV, is highest (1.28) at −1.05 eV. It stays above half of that from −1.88 to +0.18 eV, which reaches beyond those 1.5 eV. Within 1.5 eV of the Fermi level it is lowest (0.34) at +1.00 eV."]}, "run_times": {"this_property": ["Our DFT code, r²SCAN single point with density of states (5 atoms, 9×9×9 k-mesh, 17×17×17 k-mesh for the density of states): 31 s on 4 vCPUs (AMD EPYC)."]}}